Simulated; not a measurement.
{"material": "amorphous SiO₂/largely crystalline HfO₂ with an oxide layer of 50% Li and 50% Ti", "family": "dipole layers between amorphous silica and largely crystalline hafnia", "design": {"dopant": "Li", "codopant": "Ti", "share": 50}, "added_cations_1e14_per_cm2": {"Li": 3.63, "Ti": 3.63}, "method": "Learned potentials made this structure. NEP89 quenched the two films, and PET-MAD relaxed them, and then, with every mass set to 25 u, melted the middle of the stack at 5000 K, held it at 3200 K for 4.5 ps, cooled it to 1400 K in 9 ps and then to 100 K, and relaxed it. r²SCAN at 500 eV (PAW, Γ point, dipole correction) then relaxed it for up to 12 steps, towards 0.12 eV/Å. Atoms tagged 0 stayed where the potentials put them, and those tagged 2 moved as one body. The undoped stacks' and crystalline oxides' values were calculated beforehand in the DFT code, with the same PAW files. A threshold shift is the vacuum step of a blank, which is the same stack with a layer of HfO₂, less this stack's.", "check_against_measurements": "This method missed its check: for six elements, differences between mean shifts were 0.32 V off, where 0.25 was allowed and predicting no change gives 0.44. That supports a large change's direction, and not its size. The other quantities are unchecked. No measured shift was compared for Li. Measured with Ti alone, in other stacks: about +0.25 V for 1 nm of its oxide (Maeng et al., Applied Physics Letters 96, 082905, 2010).", "limits": "There is no silicon channel, gate metal or fixed charge, and the layer was put at the interface by hand. The potentials have no explicit long-range electrostatics. PET-MAD's energies favour large dipoles more than r²SCAN's do, so it probably exaggerates differences between layers. The slab's free faces can set its gap. The melt's height is fixed by an assumed volume for each oxide, which the added thickness mostly repeats.", "note": "This is one small glass. Its step scatters from glass to glass by 0.6 to 1.2 V, depending on the layer, so only the mean of many is a prediction. A state's shares are as the DFT code divides it among the atoms, and another division would give other shares.", "zero_of_the_shifts": "The blank only adds HfO₂ to HfO₂, which should shift nothing, yet its vacuum step lies 0.26 ± 0.05 V from that of the stack with no layer, for an unknown cause. So the zero of these shifts is unsure by about that much, and those from the blank were mostly more negative than the measured ones.", "threshold_shift_of_all_cells_V": {"mean": -0.652, "standard_error": 0.075, "cells": 128, "mean_from_the_stack_with_no_layer": -0.387}, "r2SCAN": {"vacuum_step_hafnia_less_silica_eV": -0.675, "slab_gap_eV": 3.546, "highest_filled_state_shares": {"O": 0.95, "Si": 0.0, "Hf": 0.05, "Li": 0.0, "Ti": 0.0}, "lowest_empty_state_shares": {"O": 0.26, "Si": 0.0, "Hf": 0.1, "Li": 0.01, "Ti": 0.63}, "threshold_shift_V": -0.818, "largest_force_left_eV_per_angstrom": 0.11, "dopants": {"Li": {"effective_coordination_number": 3.58, "oxygen_bond_angstrom": 2.012, "share_of_its_oxygens_on_Si": 0.13, "share_of_its_oxygens_on_Hf": 0.8}, "Ti": {"effective_coordination_number": 4.07, "oxygen_bond_angstrom": 1.827, "share_of_its_oxygens_on_Si": 0.38, "share_of_its_oxygens_on_Hf": 0.56}}, "Si_O_Si_bridges": 42, "oxygens_on_one_Si": 12, "O_O_bonds": 0}, "HSE06_on_that_structure": {"vacuum_step_hafnia_less_silica_eV": -0.759, "slab_gap_eV": 4.762}, "structure_from_the_learned_potentials": {"cell_angstrom": [10.5, 10.5, 28.0], "elements": "O Si Si O O Si Si O O Si O O Si O O O O O Si O O O O O O O O O Si O O Si O O O Si Si O O O Si O O O Si O O Si O O Si Si Si O Si O O O O Si O O Si Si Si O Si Si O O O O Hf Hf O Hf Hf O O O Hf Hf O O O O O O O O O O Hf O O O Hf Hf Hf O O O O O O Hf O Hf O O O O O O O O O Hf Hf Hf O O O Hf O O O Hf O O Hf Hf Hf O O Hf O O Hf O O Hf O Hf Li O O O O Ti Li O Li Ti Li O O Ti O Ti O O", "tags": "100010111110100100110000101010101110111100001000010111000110101000100110121112112212122212122221121221112221121211222221211111121211212222111122111111111111111111", "positions_angstrom": [[9.991, 10.418, 10.016], [2.773, 7.508, 5.979], [5.548, 6.995, 6.783], [3.584, 1.217, 7.724], [2.945, 1.791, 10.203], [3.217, 6.475, 8.489], [0.042, 4.893, 10.422], [2.651, 3.554, 12.285], [4.783, 10.316, 9.92], [6.338, 9.962, 10.37], [8.456, 1.946, 9.658], [2.497, 7.604, 7.578], [3.64, 3.586, 13.564], [8.548, 8.969, 5.821], [0.393, 4.509, 6.558], [2.161, 8.33, 11.949], [6.854, 7.806, 7.295], [10.115, 5.268, 8.92], [4.163, 1.202, 9.282], [6.393, 8.576, 11.182], [9.142, 8.653, 8.391], [6.147, 5.694, 6.021], [2.276, 0.732, 5.591], [8.913, 0.657, 7.358], [1.213, 3.776, 10.24], [10.33, 0.14, 5.214], [1.251, 0.877, 13.658], [8.212, 4.478, 7.265], [8.904, 0.831, 10.85], [4.796, 1.503, 5.441], [9.234, 4.371, 11.205], [2.027, 4.667, 6.511], [2.95, 6.756, 10.038], [9.542, 1.122, 12.308], [5.452, 2.159, 9.65], [0.05, 9.358, 8.812], [5.455, 3.781, 9.481], [2.796, 3.654, 14.953], [7.325, 0.427, 11.392], [4.521, 4.947, 13.493], [6.69, 4.342, 6.722], [7.545, 0.778, 5.098], [4.416, 7.71, 5.827], [2.776, 3.269, 6.102], [10.193, 1.325, 13.827], [5.593, 3.934, 7.864], [2.401, 5.958, 5.543], [9.656, 5.201, 7.373], [9.346, 6.672, 6.762], [7.258, 2.977, 12.325], [8.824, 0.057, 5.826], [2.703, 3.342, 10.692], [1.645, 7.416, 10.738], [0.939, 8.345, 9.645], [1.202, 10.078, 5.919], [2.55, 5.073, 7.999], [4.798, 6.534, 8.143], [0.646, 6.207, 11.174], [3.99, 4.187, 10.081], [6.364, 1.635, 5.855], [7.308, 5.589, 12.552], [6.475, 1.238, 7.437], [7.645, 4.342, 11.573], [3.366, 1.736, 6.208], [7.773, 1.135, 8.42], [0.888, 9.844, 7.509], [6.245, 8.657, 12.841], [8.456, 7.984, 7.087], [6.737, 3.186, 5.61], [6.704, 4.464, 10.222], [7.266, 10.205, 9.092], [1.851, 8.677, 5.325], [4.592, 3.454, 18.75], [4.587, 2.158, 22.477], [5.436, 1.808, 17.918], [8.408, 3.426, 18.747], [0.868, 8.694, 18.829], [2.836, 1.01, 22.901], [1.586, 7.282, 17.654], [8.678, 4.557, 17.005], [2.834, 10.076, 21.373], [6.339, 10.074, 21.372], [2.834, 4.496, 19.312], [4.586, 3.411, 20.895], [7.736, 9.266, 16.722], [6.339, 8.701, 22.842], [9.837, 8.7, 22.853], [8.098, 8.663, 20.89], [3.26, 0.163, 16.585], [2.834, 6.262, 22.902], [8.306, 2.005, 17.171], [4.587, 0.687, 21.086], [9.834, 4.82, 21.378], [8.086, 5.939, 21.082], [6.338, 1.009, 22.9], [2.634, 9.751, 19.21], [7.962, 8.75, 18.844], [4.586, 7.409, 22.473], [2.671, 8.651, 16.378], [1.078, 8.663, 20.89], [8.089, 3.413, 20.893], [9.711, 10.006, 19.083], [9.676, 7.446, 18.757], [6.854, 7.2, 18.19], [1.086, 0.69, 21.084], [2.833, 4.822, 21.38], [4.585, 5.936, 21.087], [1.336, 3.17, 18.722], [6.489, 4.234, 19.109], [6.338, 3.451, 22.848], [10.023, 2.127, 19.001], [8.089, 0.69, 21.081], [9.591, 0.389, 15.102], [1.272, 4.664, 17.138], [1.085, 3.412, 20.897], [2.832, 8.702, 22.841], [6.336, 6.261, 22.9], [8.089, 2.157, 22.475], [6.336, 4.823, 21.377], [6.267, 1.453, 13.178], [4.588, 8.661, 20.89], [0.089, 8.798, 13.721], [2.786, 9.028, 14.443], [8.232, 3.171, 15.439], [7.051, 1.602, 14.928], [9.942, 4.703, 19.206], [3.038, 1.988, 18.813], [8.088, 7.409, 22.473], [9.596, 7.097, 15.891], [9.832, 3.449, 22.851], [10.077, 0.833, 17.342], [9.07, 8.784, 15.02], [1.083, 7.41, 22.474], [4.529, 8.65, 17.235], [9.833, 6.257, 22.902], [9.837, 10.071, 21.375], [9.836, 1.006, 22.902], [1.084, 5.937, 21.086], [4.181, 0.258, 18.286], [6.365, 9.932, 19.176], [1.02, 2.01, 16.974], [10.21, 6.016, 17.437], [2.836, 3.452, 22.852], [1.086, 2.156, 22.479], [6.398, 5.272, 16.905], [6.211, 6.761, 15.59], [5.557, 10.084, 13.147], [9.822, 2.829, 14.296], [6.79, 4.402, 15.012], [6.1, 5.747, 13.916], [3.504, 7.286, 13.672], [4.414, 4.643, 17.101], [6.746, 1.016, 16.755], [6.187, 8.034, 16.769], [2.36, 1.622, 15.657], [0.749, 9.621, 16.968], [5.327, 7.423, 13.281], [1.595, 9.532, 13.254], [4.528, 2.255, 13.481], [2.882, 5.042, 16.222], [7.658, 8.598, 13.678], [3.0, 6.672, 15.52]]}, "structure_after_r2SCAN": {"cell_angstrom": [10.5, 10.5, 28.0], "elements": "O Si Si O O Si Si O O Si O O Si O O O O O Si O O O O O O O O O Si O O Si O O O Si Si O O O Si O O O Si O O Si O O Si Si Si O Si O O O O Si O O Si Si Si O Si Si O O O O Hf Hf O Hf Hf O O O Hf Hf O O O O O O O O O O Hf O O O Hf Hf Hf O O O O O O Hf O Hf O O O O O O O O O Hf Hf Hf O O O Hf O O O Hf O O Hf Hf Hf O O Hf O O Hf O O Hf O Hf Li O O O O Ti Li O Li Ti Li O O Ti O Ti O O", "tags": "100010111110100100110000101010101110111100001000010111000110101000100110121112112212122212122221121221112221121211222221211111121211212222111122111111111111111111", "positions_angstrom": [[10.013, 10.434, 9.984], [2.773, 7.508, 5.979], [5.548, 6.995, 6.783], [3.584, 1.217, 7.724], [2.944, 1.756, 10.193], [3.217, 6.475, 8.489], [0.049, 4.866, 10.41], [2.627, 3.511, 12.255], [4.802, 10.296, 9.892], [6.357, 9.93, 10.337], [8.457, 1.946, 9.649], [2.497, 7.604, 7.578], [3.65, 3.54, 13.508], [8.548, 8.969, 5.821], [0.393, 4.509, 6.558], [2.198, 8.309, 11.904], [6.854, 7.806, 7.295], [10.115, 5.268, 8.92], [4.17, 1.185, 9.276], [6.436, 8.527, 11.107], [9.142, 8.653, 8.391], [6.147, 5.694, 6.021], [2.276, 0.732, 5.591], [8.913, 0.657, 7.358], [1.206, 3.743, 10.203], [10.33, 0.14, 5.214], [1.28, 0.854, 13.606], [8.212, 4.478, 7.265], [8.916, 0.824, 10.825], [4.796, 1.503, 5.441], [9.244, 4.324, 11.177], [2.027, 4.667, 6.511], [2.953, 6.735, 10.034], [9.559, 1.094, 12.275], [5.454, 2.147, 9.651], [0.05, 9.358, 8.812], [5.448, 3.768, 9.479], [2.834, 3.599, 14.903], [7.346, 0.391, 11.355], [4.533, 4.894, 13.39], [6.69, 4.342, 6.722], [7.545, 0.778, 5.098], [4.416, 7.71, 5.827], [2.776, 3.269, 6.102], [10.223, 1.288, 13.785], [5.593, 3.934, 7.864], [2.401, 5.958, 5.543], [9.656, 5.201, 7.373], [9.346, 6.672, 6.762], [7.271, 2.943, 12.287], [8.824, 0.057, 5.826], [2.689, 3.307, 10.666], [1.642, 7.394, 10.721], [0.927, 8.326, 9.636], [1.202, 10.078, 5.919], [2.55, 5.073, 7.999], [4.798, 6.534, 8.143], [0.657, 6.178, 11.163], [3.975, 4.158, 10.06], [6.364, 1.635, 5.855], [7.349, 5.57, 12.513], [6.475, 1.238, 7.437], [7.658, 4.311, 11.545], [3.366, 1.736, 6.208], [7.773, 1.135, 8.42], [0.888, 9.844, 7.509], [6.268, 8.596, 12.767], [8.456, 7.984, 7.087], [6.737, 3.186, 5.61], [6.7, 4.453, 10.209], [7.278, 10.195, 9.062], [1.851, 8.677, 5.325], [4.662, 3.384, 18.642], [4.662, 2.07, 22.37], [5.503, 1.741, 17.805], [8.472, 3.356, 18.646], [0.934, 8.62, 18.728], [2.911, 0.922, 22.794], [1.645, 7.214, 17.548], [8.727, 4.498, 16.899], [2.909, 9.988, 21.267], [6.414, 9.986, 21.265], [2.901, 4.427, 19.197], [4.662, 3.323, 20.788], [7.784, 9.208, 16.624], [6.414, 8.613, 22.735], [9.912, 8.612, 22.746], [8.173, 8.575, 20.783], [3.35, 0.098, 16.491], [2.909, 6.174, 22.795], [8.359, 1.947, 17.072], [4.662, 0.598, 20.979], [9.909, 4.732, 21.271], [8.161, 5.851, 20.975], [6.413, 0.921, 22.793], [2.693, 9.68, 19.094], [8.051, 8.673, 18.748], [4.661, 7.321, 22.367], [2.732, 8.602, 16.302], [1.153, 8.575, 20.783], [8.164, 3.325, 20.786], [9.784, 9.935, 18.979], [9.751, 7.368, 18.675], [6.938, 7.135, 18.091], [1.161, 0.602, 20.978], [2.908, 4.734, 21.273], [4.66, 5.848, 20.98], [1.407, 3.105, 18.624], [6.558, 4.166, 18.997], [6.413, 3.363, 22.741], [10.085, 2.055, 18.906], [8.164, 0.602, 20.975], [9.625, 0.339, 15.038], [1.32, 4.609, 17.043], [1.16, 3.323, 20.791], [2.907, 8.614, 22.735], [6.411, 6.173, 22.794], [8.164, 2.068, 22.369], [6.411, 4.735, 21.27], [6.267, 1.403, 13.108], [4.662, 8.573, 20.783], [0.13, 8.759, 13.647], [2.831, 8.992, 14.368], [8.247, 3.12, 15.356], [7.085, 1.532, 14.834], [10.006, 4.628, 19.099], [3.11, 1.921, 18.72], [8.163, 7.321, 22.366], [9.631, 7.053, 15.81], [9.907, 3.36, 22.745], [10.147, 0.779, 17.256], [9.105, 8.728, 14.934], [1.158, 7.322, 22.368], [4.594, 8.597, 17.164], [9.908, 6.169, 22.796], [9.912, 9.983, 21.269], [9.911, 0.918, 22.796], [1.159, 5.849, 20.98], [4.258, 0.189, 18.199], [6.45, 9.853, 19.071], [1.092, 1.944, 16.883], [10.258, 5.946, 17.343], [2.911, 3.363, 22.746], [1.16, 2.068, 22.373], [6.462, 5.236, 16.843], [6.251, 6.714, 15.502], [5.572, 10.026, 13.054], [9.855, 2.795, 14.235], [6.792, 4.336, 14.932], [6.108, 5.694, 13.856], [3.513, 7.25, 13.571], [4.47, 4.578, 16.997], [6.818, 0.926, 16.661], [6.242, 7.984, 16.69], [2.448, 1.561, 15.583], [0.818, 9.56, 16.868], [5.339, 7.37, 13.191], [1.634, 9.516, 13.205], [4.533, 2.206, 13.405], [2.934, 5.012, 16.154], [7.684, 8.546, 13.596], [3.074, 6.629, 15.42]]}, "run_times": ["melt and quench of 2 cells with the learned potential PET-MAD, 64 runs (162 atoms): 2,114 to 5,623 s each on 4 vCPUs (AMD EPYC, Intel Xeon).", "r²SCAN relaxation, 128 runs (162 atoms): 72 to 1,006 s each on 16 vCPUs (AMD EPYC, Intel Xeon).", "HSE06 single point, 4 runs (162 atoms): 407 to 1,090 s each on 16 vCPUs (AMD EPYC, Intel Xeon)."]}